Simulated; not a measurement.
{"formula": "InAs", "space_group": "P6_3mc", "property": "point defect", "of": {"defect": "Ge on As's site"}, "method": {"name": "HSE06 supercell at one k-point, with the atoms held where r²SCAN+rVV10 left them after a search in PBEsol, and corrected for its size", "program": "VASP 6.6.1, with our DFT code for the band gap and the permittivities, our DFT code for the step to the valence-band top, and pydefect 0.10.1 for the correction", "known_error": "Only two deep acceptors' levels were checked, which were 0.06 and 0.13 eV deeper than measured. Any check of this hybrid's levels against measurement, here or in the notes, used r²SCAN's step from the supercell's highest filled level to the valence-band top. None was repeated with the hybrid's own step, which is used here. That step is calculated in our DFT code, and is taken to be the same in VASP."}, "notes": ["Only the nearest neighbours are listed, so longer bonds may be left out."], "caution": "Some of these results are doubtful; see the notes after them.", "values": {"host_band_gap_eV": 0.47, "stable_charges": [0, -1], "transition_levels": [{"charges": "0/-1", "above_valence_band_eV": null, "below_conduction_band_eV": null}]}, "structure": {"cell": {"a": 4.291, "c": 7.054}, "sites": [["In", "2b", "1/3", "2/3", 0], ["As", "2b", "1/3", "2/3", 0.3743]], "relaxed_in": "r²SCAN+rVV10", "starting_structure": "a calculated one from the Open Quantum Materials Database"}, "ground_state": {"method": "r²SCAN+rVV10", "program": "our DFT code", "energy_above_hull_meV_per_atom": 7, "magnetic_order": "none"}, "notes_on_the_results": {"notes": ["Charges from +1 to −1 were calculated, in a supercell of 48 atoms whose images lie 11.1 Å apart. There, at one mean-value k-point, away from Γ, VASP relaxed six defect structures with PBEsol, and then, with r²SCAN+rVV10, the best at each charge that the defect held. A relaxation stops, often at its first step in the second functional, once it is predicted to gain under 4 meV more in the first or 8 meV in the second, and that gain is counted. One that runs out of steps may have up to 50 meV left. The size correction (after Kumagai and Oba) uses a static permittivity of 13.1 to 14.5 by axis, from our DFT code's perturbation theory with r²SCAN. That functional gives this crystal a direct gap of only 0.21 eV, so the permittivity is a rough one, from a coarse k-mesh that avoids the points of high symmetry.", "VASP then ran HSE06 on three of the defect's structures and on the perfect cell, with the atoms held. Those are the states that were stable in r²SCAN or might become so, and the hybrid hasn't tested any other charge. The valence-band top is the perfect cell's highest level, moved by HSE06's own step from its k-point to the true top, and the gap of 0.5 eV is HSE06's by our DFT code. The step from the perfect cell's highest filled level to the valence-band top is 0.32 eV, by two HSE06 runs in our DFT code on r²SCAN+rVV10's structures: the perfect supercell at its one k-point, and the crystal's own cell on a k-mesh. Having only one k-point shifts that level, usually downwards through the exact exchange, and counting the step from it cancels that error.", "A carrier is widely spread in the hybrid. In so small a cell its exchange with itself and the size correction then make its level too deep, so that isn't settled. In our tests such acceptors came out 0.15 to 0.35 eV deeper than measured.", "As the Fermi level rises through the gap, the defect's charge goes from 0 to −1. (0/−1) isn't settled, and came out 0.08 eV above the valence-band top and 0.39 eV below the conduction-band bottom. No positive state was found to be stable in the gap (though the crossing (+1/0) lies only 0.14 eV inside the valence band).", "Counting from the valence-band top, the study from r²SCAN+rVV10's energies, in the same gap, has (0/−1) shallow, about 0.042 eV from the valence-band top by a hydrogen-like model.", "At a charge of −1, it has 4 In at 2.58 Å, where As had 4 In at 2.63 Å. At a charge of 0, with one unpaired electron, it has 4 In at 2.58 to 2.62 Å, where As had 4 In at 2.63 Å.", "At a charge of 0 a carrier has a wide orbital, which in so small a cell gains up to 0.10 eV too much by exchange with itself, so it may be bound that much less.", "The remaining notes are on the crystal's structure and ground state.", "The crystal lies 7 meV per atom above another structure of this formula, a measured one (COD 1537448) in space group F-43m.", "In r²SCAN+rVV10, a gap as narrow as this crystal's is often half the real one, or less."]}, "run_times": {"this_property": ["Our DFT code, r²SCAN single point, 2 runs (4 atoms): 6 s (108 k-points) and 10 s (486 k-points) on 4 vCPUs (Intel Xeon).", "Our DFT code, r²SCAN single point with band energies, 3 runs (4 atoms): from 6 s (245 k-points, bands at 3 k-points) to 14 s (245 k-points, bands at 112 k-points) on 4 vCPUs, summing to 28 s.", "Our DFT code, HSE06 single point (4 atoms, 196 k-points): 16 s on 16 vCPUs (AMD EPYC).", "Our DFT code, HSE06 single point with band energies (4 atoms, 196 k-points, bands at 3 k-points): 43 s on 16 vCPUs (AMD EPYC).", "Our DFT code, r²SCAN DFPT permittivity and Born charges with their ground state (4 atoms, 75 k-points): 95 s on 4 vCPUs (AMD EPYC).", "Our DFT code, r²SCAN DFPT Γ-point phonons with their ground state (4 atoms, 75 k-points): 3.8 min on 4 vCPUs (AMD EPYC).", "pydefect, finite-size charge corrections, 8 runs: 2 s each on 4 vCPUs, summing to 16 s.", "Our DFT code, HSE06 single point of the perfect supercell for the step to the valence-band top (48 atoms, 1 k-point): 24 s on 16 vCPUs (Intel Xeon).", "Our DFT code, HSE06 single point with band edges for the step to the valence-band top (4 atoms, 196 k-points): 11 s on 16 vCPUs (Intel Xeon).", "Its runs, timed or not, include those on the perfect crystal, and the semilocal search for the defect's structures."]}}